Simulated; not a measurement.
{"formula": "TiPdCuAu", "space_group": "I-4m2", "property": "relaxed structure and formation energy", "method": {"name": "r²SCAN", "program": "our DFT code", "known_error": "On alloys and other crystals with few anions or none in our tests, it missed measured formation enthalpies by 0.05 eV per atom and volumes by 1.5% on average. Its competing phases and elements may have used any of our builds. Put on one zero, their energies agreed within 0.13 meV per atom in nine of ten, but about one magnetic run in fifty ended in another state."}, "notes": ["A learned potential took the relaxation's first steps, and DFT finished it. No distortion of lower symmetry was looked for, except any that an order of spins or orbitals brings, so the crystal may be unstable against one.", "The values with spin–orbit coupling rest on a further run, with no atom moved and the spins started along c. All the others leave it out. In our tests on six compounds, our DFT code and VASP differed by 0.01 eV per atom on average in the coupling's effect on the formation energy.", "The hull is built from a list of measured and predicted phases of these elements, in the same method. Most of those were relaxed by a learned potential and then loosely by DFT, which in a few left the potential's cell as it was.", "In our tests the cohesive energies of 22 transition metals missed by 0.4 eV per atom on average, and a compound carries its elements' errors in proportion.", "The states at the Fermi level are averaged over about 0.1 eV.", "The formation energy is relative to ω-Ti (lower in r²SCAN than its usual form), fcc Pd (ferromagnetic in r²SCAN, unlike the real metal; the moments lower that metal by about 10 meV per Pd atom), fcc Cu and fcc Au.", "Our list of phases has no other structure of this formula, so none was compared.", "r²SCAN can give a metal moments that are too large, or that the real one lacks, and can choose the wrong order."], "caution": "Some of these results are doubtful; see the notes after them.", "structure": {"cell": {"a": 3.797, "c": 8.218}, "sites": [["Ti", "2a", 0, 0, 0], ["Pd", "2b", 0, 0, 0.5], ["Cu", "2c", 0, 0.5, 0.25], ["Au", "2d", 0, 0.5, 0.75]], "relaxed_in": "r²SCAN", "before_relaxation": {"source": "a calculated one from the Alexandria database", "space_group": "I-4m2", "cell": {"a": 3.847, "c": 8.248}, "sites": [["Ti", "2a", 0, 0, 0], ["Pd", "2b", 0, 0, 0.5], ["Cu", "2c", 0, 0.5, 0.25], ["Au", "2d", 0, 0.5, 0.75]]}}, "values": {"formation_energy_eV_per_atom": -0.388, "energy_above_hull_meV_per_atom": 84, "cohesive_energy_eV_per_atom": 4.41, "band_gap_eV": 0.0, "states_at_fermi_level_per_eV_per_atom": 0.5, "unenhanced_sommerfeld_coefficient_mJ_per_K2_per_mol_of_atoms": 1.17, "density_g_per_cm3": 11.63, "volume_Å3_per_atom": 14.81, "magnetic_order": "ferromagnetic", "kind_of_order_is_decided_in_this_method": false, "net_moment_μB_per_formula_unit": 0.63, "formation_energy_with_spin_orbit_eV_per_atom": -0.405, "band_gap_with_spin_orbit_eV": 0.0, "states_at_fermi_level_with_spin_orbit_per_eV_per_atom": 0.51, "dimensions_of_bonding": 3, "is_polar": false, "nearest_neighbours_Å": {"Cu–Au": 2.68, "Ti–Pd": 2.68}, "neighbours": {"Ti": "4 Pd at 2.68 Å, 4 Cu at 2.80 Å and 4 Au at 2.80 Å [cuboctahedron]", "Pd": "4 Ti at 2.68 Å, 4 Cu at 2.80 Å and 4 Au at 2.80 Å [cuboctahedron]", "Cu": "4 Au at 2.68 Å, 4 Ti at 2.80 Å and 4 Pd at 2.80 Å [cuboctahedron]", "Au": "4 Cu at 2.68 Å, 4 Ti at 2.80 Å and 4 Pd at 2.80 Å [cuboctahedron]"}, "shortest_distances_of_other_pairs_Å": {"Ti–Ti": 3.8, "Pd–Pd": 3.8, "Cu–Cu": 3.8, "Au–Au": 3.8}, "lowest_mixture_of_other_formulas": [{"formula": "TiPdAu", "space_group": "I4mm", "share_of_atoms": 0.75, "formation_energy_eV_per_atom": -0.63, "structure_is_from": "Alexandria"}, {"formula": "Cu", "share_of_atoms": 0.25}], "energy_above_that_mixture_meV_per_atom": 84}, "notes_on_the_results": {"notes": ["The magnetic order is undecided, since the lowest states are too close to rank with confidence."]}, "run_times": {"relaxation_and_ground_state": ["The learned potential PET-MAD, first guess at the structure, which DFT may not use (4 atoms): 11 s on 4 vCPUs (AMD EPYC).", "Our DFT code, r²SCAN single point, 6 runs: from 7 s (4 atoms, 864 k-points, light settings) to 25 s (8 atoms, 432 k-points, spin-polarised, light settings) on 4 vCPUs (AMD EPYC), summing to 82 s.", "Our DFT code, r²SCAN single point, 2 runs (spin-polarised): 31 s (8 atoms, 1,944 k-points) and 38 s (16 atoms, 256 k-points, light settings) on 16 vCPUs (AMD EPYC).", "Our DFT code, r²SCAN relaxation (4 atoms, 600 k-points, spin-polarised, 6 steps): 19 s on 4 vCPUs (AMD EPYC).", "Our DFT code, r²SCAN relaxation (4 atoms, 3,888 k-points, spin-polarised, 4 steps): 20 s on 16 vCPUs (AMD EPYC).", "Our DFT code, r²SCAN single point (8 atoms, 512 k-points, spin-polarised, light settings): 56 s on 16 vCPUs (AMD EPYC).", "Our DFT code, r²SCAN single point with band energies (4 atoms, 3,888 k-points, bands at 301 k-points, spin-polarised): 18 s on 16 vCPUs (AMD EPYC).", "Our DFT code, r²SCAN single point with density of states (4 atoms, 3,087 k-points, spin-polarised): 17 s on 16 vCPUs (AMD EPYC).", "Our DFT code, r²SCAN+SOC single point with density of states (4 atoms, 3,087 k-points): 31 s on 16 vCPUs (AMD EPYC).", "Together these used 64 vCPU-minutes."]}}